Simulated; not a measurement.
{"formula": "SmScO3", "space_group": "Pnma", "property": "the elastic constants, and the bulk, shear and Young's moduli", "method": {"name": "small strains, starting from the crystal as relaxed in rVV10", "program": "VASP 6.6.1", "run_in": "rVV10", "as_run": ["VASP strained the relaxed crystal, in rVV10."], "in_general": "The cell is strained slightly along each independent direction, its atoms are relaxed, and the elastic constants are read from the stresses, in the ground state's own method and magnetic order. The moduli are Hill's means for a dense polycrystal at 0 K. They say how a perfect crystal gives at first, and nothing of when it yields or breaks. Our DFT code, VASP or ABINIT gives the forces and stresses, and our own scripts fit the constants to them. Outside our DFT code they also relax the atoms, and they correct VASP's stress for its cutoff.", "caveats": ["Our PAW files hold the 4f electrons of Sm in the core, as those of a trivalent ion, so its 4f moments and levels are left out unless a method treats that shell by name."]}, "notes": ["VASP strained the relaxed crystal, in rVV10."], "structure": {"cell": {"a": 5.833, "b": 8.033, "c": 5.569}, "sites": [["Sm", "4c", 0.0597, 0.25, 0.4839], ["Sc", "4a", 0, 0, 0], ["O", "4c", 0.4544, 0.25, 0.6158], ["O", "8d", 0.1969, 0.5604, 0.6946]], "relaxed_in": "rVV10", "starting_structure": "a measured one from the Crystallography Open Database"}, "values": {"bulk_modulus_in_GPa": 165, "shear_modulus_in_GPa": 83, "Young's_modulus_in_GPa": 214}, "notes_on_the_results": {"notes": ["Elastic constants in GPa (atoms relaxed under strains of about 1%, x along a and y in the plane of a and b): C₁₁ = 289, C₁₂ = 113, C₁₃ = 122, C₂₂ = 244, C₂₃ = 107, C₃₃ = 276, C₄₄ = 83.3, C₅₅ = 78.8, C₆₆ = 101.", "A polycrystal, by Hill's mean: bulk modulus 165 GPa, shear modulus 83.2 GPa, Young's modulus 214 GPa, Poisson's ratio 0.28."]}, "run_times": {"this_calculation": ["The learned potential PET-OMat, finite-difference Hessian to precondition DFT's relaxation, 7 runs (20 atoms): 10 to 13 s each on 4 vCPUs (Intel Xeon), summing to 77 s.", "VASP, rVV10 relaxation in a fixed cell for the elastic constants, 7 runs (20 atoms, 72 k-points): from 2.1 min (2 steps) to 8.4 min (3 steps) on 32 vCPUs, summing to 33 min.", "Together these used 18 vCPU-hours."]}}